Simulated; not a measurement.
{"title": "H₂O breaking the Si–O back bond of (*NH)(*O)₂SiF, on α-cristobalite SiO₂(101) with 4.9 single silanols per nm²", "sort": "cleavage of a back bond", "process": "chemical etching, by neutral molecules or atoms in a vacuum, with no ions, light or solvent", "equation": "(*NH)(*O)₂SiF + H₂O(g) → (*NH)(*O)SiF(OH) + *OH", "notation": "A star marks an atom that is bound to the rest of the solid, a dot a dangling bond, and (g) one molecule or atom in the gas.", "surface": "α-cristobalite SiO₂(101) with 4.9 single silanols per nm². NH took the place of one of the O atoms that bind the reacting atom to the solid. On the reacting Si atom, F took the place of OH.", "molecules": ["H₂O, water"], "series": [{"series": "A molecule breaks one of a surface atom's bonds (the proton's relay: none; the surface: α-cristobalite SiO₂(101) with 4.9 single silanols per nm²; the site: 1; the bond: to *O (a back bond); the atom's end groups: F; the atom's bonds to the solid: 3; the atom's replaced neighbours: 1 NH)", "what_changes": "the etchant", "here": "H₂O"}, {"series": "A molecule breaks one of a surface atom's bonds (the etchant: H₂O; the proton's relay: none; the surface: α-cristobalite SiO₂(101) with 4.9 single silanols per nm²; the site: 1; the atom's end groups: F; the atom's bonds to the solid: 3; the atom's replaced neighbours: 1 NH; the kind of bond: one to the solid)", "what_changes": "the bond", "here": "to *O (a back bond)"}, {"series": "A molecule breaks one of a surface atom's bonds (the etchant: H₂O; the proton's relay: none; the surface: α-cristobalite SiO₂(101) with 4.9 single silanols per nm²; the site: 1; the atom's end groups: F; the atom's bonds to the solid: 3; the kind of bond: one to the solid)", "what_changes": "the atom's replaced neighbours, and where an atom has unlike bonds the one that breaks", "here": "1 NH, bond to *O (a back bond)"}], "method": {"slab": "The slab was cut from the bulk crystal, with two sheets of tetrahedra. Its lowest layers are held at the bulk's places, and their cut bonds are capped with H. Its top was annealed with the learned potential PET-MAD-S 1.6, and r²SCAN+rVV10 then chose among several forms. For this record DFT relaxed all but the 40 held atoms of the slab's 112 (Si₃₂NH₁₆O₆₂F), in a periodic cell of 12.86 by 12.86 Å at 99° (1.63 nm²) that is 25 Å high. The cell's sides and the held atoms' places were set beforehand, with our DFT code, another plane-wave PAW code.", "dft": "Plane-wave PAW DFT in VASP 6.6.1, with a cutoff of 500 eV, the Γ point alone, Gaussian smearing of 0.01 eV and a dipole correction. Each gas is one molecule in a box, at the same cutoff. The PAW datasets are VASP's F_GW_new, H_GW, N_GW_new, O_GW_new and Si, whose projectors are applied in real space on slabs. Structures were converged on r²SCAN+rVV10's own forces, to 0.03 eV/Å unless a doubt says otherwise, by our optimiser, in which a learned potential only chooses the next point. Each energy is then a single point from a fresh start, with its total moment held at a whole number. Where a closed shell on a slab had orbitals that polarise easily, or a narrow gap, a start with opposed moments was tried too, and a triplet if that won, if the gap was narrow or, in r²SCAN+rVV10, if one atom had filled and empty levels close together. A molecule with a small gap was tried at other total moments. Other methods began from r²SCAN+rVV10's moments, and on a slab kept an open shell's total. The lowest state is given, and that search can miss a lower one. The values in HSE06-D3(BJ), rev-vdW-DF2 and RPBE are such single points on r²SCAN+rVV10's structures, and not those methods' own minima or saddles. RPBE has no dispersion term, so can put a state that dispersion binds, as it does a large adsorbed molecule, far too high. Short launches in RPBE start each run, seed its spins, and print the charges of r²SCAN+rVV10's orbitals, which they then hold still. Their energies and forces, of which VASP can warn, aren't used. HSE06's exact exchange is on VASP's coarser grid (PRECFOCK = Fast), which by an estimate puts about 1% of such cases off by 0.02 to 0.05 eV, or over 10% of a small value.", "search": "Paths were searched with the potential PET-MAD (PET-MAD-S 1.6, learned from r²SCAN without spin), with D3(BJ) added. From 2 choices of reacting atoms it relaxed 177 poses with the bonds half made, tried to climb from 26 of them to saddles, and drove the bonds from 16 other starts, and found 37 paths, repeats included. 8 of the lowest paths were then tried in DFT. The record gives one that runs downhill from the gas if there is one, and otherwise the lowest, preferring those without side reactions. Each saddle has a negative curvature in DFT, and was followed down on both sides. A lower path, or another reaction altogether, may exist. Any barrier between the gas and the path's start wasn't searched for in DFT. Beside those counts, a second search from 34 new starts, with another learned potential, offered DFT two further paths. The lowest product was also sought by a second search, from new starts.", "clusters": "A value “on a cluster” is the slab's in HSE06-D3(BJ), plus the named method's less HSE06-D3(BJ)'s on H8FNO3Si2, which is cut from each structure around the reacting atoms, with H on its 5 cut bonds. A gas is its own cluster. Those runs are PySCF's, all-electron and scalar-relativistic (X2C), with density fitting and no counterpoise correction. The functionals are in x2c-TZVPPall with added diffuse functions, and the VV10 and rVV10 terms are evaluated on densities that were converged without them. CCSD(T) is on restricted Hartree–Fock orbitals in x2c-TZVPPall, with a frozen core, and without the empty natural orbitals that MP2 and HSE06 hardly fill. MP2 adds those orbitals and the step to x2c-QZVPPall with diffuse functions, without extrapolating. Whatever the cluster leaves out, such as most of a molecule's binding by dispersion, stays the hybrid's. As a test of the cut, the change from r²SCAN+rVV10 to HSE06-D3(BJ) in the barrier differs by 0.01 eV between cluster and slab, or 1% of that value. In six steps of deposition, ωB97M-V's values on a cluster lay a mean 0.07 eV (6%) from its values on the whole slab in our DFT code, mostly binding more, and 0.19 eV (25%) for one adsorption.", "zero_point_terms": "They are harmonic, from the vibrations of 10 atoms at and around the reacting bonds, with all the others held. DFT's are from central differences of 0.03 Å, which soften the turning of an X–H, so that a free H₂'s or HF's reads up to about 200i cm⁻¹. "}, "known_errors": ["Where 17 saddles from the same search were set against experiments, mostly for small molecules on silicon and metals, r²SCAN+rVV10's energy from the gas was off by 0.38 eV on average (70% of their mean size), and too low in 16. Against seven measured activation energies of eliminations from silanes, halodisilanes and germanes in the gas, r²SCAN+rVV10 with zero-point terms was off by 0.18 eV on average (8%), and missed our mark on the changes between like reactions (0.28 eV off, or about 100% of their mean size). On those molecules ωB97M-V (7%) and CCSD(T) (5%) met our marks. The highest step of one atom's removal didn't predict the measured activation energies of eight whole etches of Si and SiO₂, and missed our mark. Three of those, all by halogens or their atoms, had a stage for which no path to a stable product was found, and the other five were off by 0.8 eV on average (about 80%). These checks, and any counts of repeated searches, are from calculations in our DFT code, another code. The quickest 26 of 28 steps that were searched afresh in both codes had the same sort of outcome, though in one a search found only a part of the path. Their r²SCAN+rVV10 barriers and other energies differed by a mean 0.018 eV (under 2%), and by at most 0.05 eV but for two reaction energies (0.13 and 0.28 eV), whose searches probably found different products. The other 2 weren't compared.", "In a random 44 steps with a whole barrier, a harder search from another seed moved that by a mean 0.04 eV (3%), and lowered no highest saddle by over 0.05 eV, but in two it found only a barrier 0.3 or 0.5 eV (5 or 48%) higher. Of eight with a partial or stray path, it lowered one by 1.05 eV (75% of those barriers' mean). Of 11 with no barrier, it gave a saddle in one. ", "Energies are electronic ones, extrapolated to no smearing, with no zero-point, thermal or entropy terms and no spin–orbit coupling. They hold for this slab and coverage, and the slab's size wasn't varied for this case."], "doubts": ["Some of these results are doubtful; see the notes after them."], "reacting_bonds": {"mechanism_searched": "The reacting Si atom gains OH, and the O atom from which it parts gains H.", "site_and_mechanism": "directly", "bonds_to_form": ["Si81–O113", "O57–H114"], "bonds_to_break": ["O113–H114", "Si81–O57"]}, "outcome": "One saddle was found on the path.", "values": [{"quantity": "barrier", "definition": "The energy of the saddle less that of the adsorbed complex. The path itself starts 1.04 eV above the latter, and no barrier between those two was calculated.", "eV": {"r²SCAN+rVV10": 1.76, "CCSD(T) on a cluster": 1.99, "HSE06-D3(BJ)": 1.85, "rev-vdW-DF2": 1.67, "RPBE": 1.89, "ωB97M-V on a cluster": 1.88}, "agreement": "The slab's 3 methods with dispersion span 0.18 eV, or 10% of r²SCAN+rVV10's value.", "zero_point_term_to_add_eV": {"r²SCAN+rVV10": -0.07}}, {"quantity": "saddle's energy from the gas", "definition": "The energy of the saddle less that of the reactants apart. It's negative where the saddle lies below the gas's level.", "eV": {"r²SCAN+rVV10": 1.07, "CCSD(T) on a cluster": 1.35, "HSE06-D3(BJ)": 1.2, "rev-vdW-DF2": 1.03, "RPBE": 1.55, "ωB97M-V on a cluster": 1.23}, "agreement": "The slab's 3 methods with dispersion agree on the sign, and span 0.17 eV, or 16% of r²SCAN+rVV10's value. RPBE, without dispersion, has the same sign as r²SCAN+rVV10.", "zero_point_term_to_add_eV": {"r²SCAN+rVV10": 0.02}}, {"quantity": "reverse barrier", "definition": "The energy of the saddle less that of the path's end.", "eV": {"r²SCAN+rVV10": 1.14, "CCSD(T) on a cluster": 1.27, "HSE06-D3(BJ)": 1.17, "rev-vdW-DF2": 1.05, "RPBE": 1.2, "ωB97M-V on a cluster": 1.22}, "agreement": "The slab's 3 methods with dispersion span 0.12 eV, or 11% of r²SCAN+rVV10's value.", "zero_point_term_to_add_eV": {"r²SCAN+rVV10": -0.07}}, {"quantity": "adsorption energy", "definition": "The energy of the adsorbed complex less that of the reactants apart. It's negative where the gas binds, before it reacts. Only places near the reacting sites were searched.", "eV": {"r²SCAN+rVV10": -0.7, "CCSD(T) on a cluster": -0.64, "HSE06-D3(BJ)": -0.65, "rev-vdW-DF2": -0.64, "RPBE": -0.34, "ωB97M-V on a cluster": -0.65}, "agreement": "The slab's 3 methods with dispersion agree on the sign, and span 0.06 eV, or 9% of r²SCAN+rVV10's value. RPBE, without dispersion, has the same sign as r²SCAN+rVV10.", "zero_point_term_to_add_eV": {"r²SCAN+rVV10": 0.1}}, {"quantity": "reaction energy", "definition": "The energy of the path's end less that of the reactants apart. It's negative where the step releases energy. The product is the minimum in which this path ends, and may not be the lowest.", "eV": {"r²SCAN+rVV10": -0.08, "CCSD(T) on a cluster": 0.08, "HSE06-D3(BJ)": 0.03, "rev-vdW-DF2": -0.02, "RPBE": 0.35, "ωB97M-V on a cluster": 0.02}, "agreement": "The slab's 3 methods with dispersion lie on both sides of zero, and span 0.11 eV. RPBE, without dispersion, has the opposite sign to r²SCAN+rVV10. CCSD(T) on a cluster has the opposite sign to r²SCAN+rVV10.", "zero_point_term_to_add_eV": {"r²SCAN+rVV10": 0.09}}, {"quantity": "reaction energy to the lowest product found", "definition": "The same equation's energy, to the lowest product of a separate search over sites and conformers, which a learned potential proposed and DFT relaxed. No path to that product was calculated. This case's series take this value. Its route or site: directly. In it O57 is bonded to H114 and Si53; Si81 is bonded to F112, O78, O113 and N85; O113 is bonded to H115 and Si81; H114 is bonded to O57.", "eV": {"r²SCAN+rVV10": -0.18, "HSE06-D3(BJ)": -0.06, "rev-vdW-DF2": -0.11, "RPBE": 0.28}, "agreement": "The slab's 3 methods with dispersion agree on the sign, and span 0.12 eV, or 67% of r²SCAN+rVV10's value. RPBE, without dispersion, has the opposite sign to r²SCAN+rVV10."}], "rate_constants": {"about": "log₁₀ of rates in s⁻¹ over one saddle at one site, by harmonic transition-state theory. Each takes its method's energies, and r²SCAN+rVV10's quantum vibrations of the atoms that the zero-point terms cover, with those under 50 cm⁻¹ raised to that. The spread is that of the methods with dispersion. It isn't the whole error, since tunnelling, other paths, anharmonic motion and the other atoms' entropy are left out. None is given where a barrier is too low for the theory, or from a molecule that the method binds by under 3kT. They haven't been checked against measurements, and aren't rates of growth or etching.", "tables": [{"of": "From the gas over the saddle. It's for a free site and an ideal gas at 1 Torr, and holds while adsorbed molecules mostly desorb again. None is given where they would mostly fill the site.", "rates": [{"celsius": 25, "log10_per_second": {"r²SCAN+rVV10": null, "CCSD(T) on a cluster": -21.1, "HSE06-D3(BJ)": -18.4, "rev-vdW-DF2": -15.6, "RPBE": -24.4, "ωB97M-V on a cluster": -19.0}}, {"celsius": 250, "log10_per_second": {"r²SCAN+rVV10": -8.5, "CCSD(T) on a cluster": -11.3, "HSE06-D3(BJ)": -9.8, "rev-vdW-DF2": -8.2, "RPBE": -13.2, "ωB97M-V on a cluster": -10.2}, "spread_in_decades": 3.1}, {"celsius": 600, "log10_per_second": {"r²SCAN+rVV10": -4.4, "CCSD(T) on a cluster": -6.0, "HSE06-D3(BJ)": -5.1, "rev-vdW-DF2": -4.2, "RPBE": -7.2, "ωB97M-V on a cluster": -5.3}, "spread_in_decades": 1.8}]}, {"of": "From the adsorbed complex over the saddle. The molecule can desorb instead, so this doesn't rank gases by how readily they react.", "rates": [{"celsius": 25, "log10_per_second": {"r²SCAN+rVV10": -16.5, "CCSD(T) on a cluster": -20.5, "HSE06-D3(BJ)": -18.0, "rev-vdW-DF2": -15.0, "RPBE": -18.7, "ωB97M-V on a cluster": -18.5}, "spread_in_decades": 5.5}, {"celsius": 250, "log10_per_second": {"r²SCAN+rVV10": -4.4, "CCSD(T) on a cluster": -6.7, "HSE06-D3(BJ)": -5.3, "rev-vdW-DF2": -3.6, "RPBE": -5.7, "ωB97M-V on a cluster": -5.6}, "spread_in_decades": 3.1}, {"celsius": 600, "log10_per_second": {"r²SCAN+rVV10": 2.0, "CCSD(T) on a cluster": 0.6, "HSE06-D3(BJ)": 1.4, "rev-vdW-DF2": 2.5, "RPBE": 1.2, "ωB97M-V on a cluster": 1.3}, "spread_in_decades": 1.9}]}, {"of": "Backwards from the path's end over the saddle.", "rates": [{"celsius": 25, "log10_per_second": {"r²SCAN+rVV10": -5.9, "CCSD(T) on a cluster": -8.1, "HSE06-D3(BJ)": -6.4, "rev-vdW-DF2": -4.3, "RPBE": -6.9, "ωB97M-V on a cluster": -7.1}, "spread_in_decades": 3.8}, {"celsius": 250, "log10_per_second": {"r²SCAN+rVV10": 1.9, "CCSD(T) on a cluster": 0.6, "HSE06-D3(BJ)": 1.6, "rev-vdW-DF2": 2.8, "RPBE": 1.3, "ωB97M-V on a cluster": 1.2}, "spread_in_decades": 2.2}, {"celsius": 600, "log10_per_second": {"r²SCAN+rVV10": 6.0, "CCSD(T) on a cluster": 5.2, "HSE06-D3(BJ)": 5.8, "rev-vdW-DF2": 6.5, "RPBE": 5.6, "ωB97M-V on a cluster": 5.5}, "spread_in_decades": 1.3}]}]}, "states": {"about": "All of these are r²SCAN+rVV10's, unless a key names another method. An atom's number is its place in the cell, and a bonded neighbour is any atom within about 1.3 times the sum of the covalent radii, which at a saddle can be a mere contact. Energies count from the surface before the step, with any arriving gas far away. An imaginary wavenumber is from DFT's curvature along a direction that the optimiser's model gave, so its size is roughly a lower limit. Stiff vibrations are the harmonic ones above 1300 cm⁻¹, of the atoms around the reacting bonds alone. A slab's gap and edges are those of the whole thin slab at its k-points, surface states and underside included, so they aren't the material's own. Where a molecule has no bound empty level, its LUMO is a state of its box. The dipole is the whole cell's, and is positive where its positive end is on top. Bader's charges are from VASP's smooth valence density, in basins that critic2 found, and in tests lay up to 0.23 e from those of our DFT code (about 6% of Si's, and 10% of H's). ", "in_order": [{"state": "the surface before the step", "is": "a minimum", "lengths_Å": {"Si81–O57": 1.62}, "stiff_vibrations_per_cm": [3529], "bonded_neighbours_Å": {"O57": "Si81 1.62, Si53 1.62", "Si81": "F112 1.59, O78 1.62, O57 1.62, N85 1.69"}, "bader_charges_e": {"O57": -1.63, "Si81": 3.23}, "gap_eV": {"r²SCAN+rVV10": 5.99, "HSE06-D3(BJ)": 6.91}, "band_edges_from_the_vacuum_eV": {"r²SCAN+rVV10": {"highest_filled": -7.45, "lowest_empty": -1.46}, "HSE06-D3(BJ)": {"highest_filled": -8.25, "lowest_empty": -1.34}}, "dipole_e_Å": 0.03, "angles_deg": {"Si81–O57–Si53": 139}}, {"state": "the arriving gas", "is": "a molecule of H₂O", "lengths_Å": {"O113–H114": 0.96}, "stiff_vibrations_per_cm": [1629, 3778, 3882], "bonded_neighbours_Å": {"O113": "H114 0.96, H115 0.96", "H114": "O113 0.96"}, "bader_charges_e": {"O113": -1.25, "H114": 0.62}, "homo_lumo_gap_eV": {"r²SCAN+rVV10": 7.19, "HSE06-D3(BJ)": 7.95}}, {"state": "the adsorbed complex", "is": "a minimum off the path, the lowest that was found with the gas whole, which may lie at another site", "energy_eV": -0.7, "lengths_Å": {"O113–H114": 0.97, "O113–H102": 1.7, "H115–F112": 2.05}, "stiff_vibrations_per_cm": [1665, 3531, 3661, 3794], "bonded_neighbours_Å": {"H102": "O98 0.99", "F112": "Si81 1.60", "O113": "H115 0.96, H114 0.97", "H114": "O113 0.97", "H115": "O113 0.96"}, "bader_charges_e": {"H102": 0.69, "F112": -0.85, "O113": -1.27, "H114": 0.64, "H115": 0.66, "sum over the atoms from the gas": 0.03}, "gap_eV": {"r²SCAN+rVV10": 6.03, "HSE06-D3(BJ)": 6.98}, "dipole_e_Å": -0.06}, {"state": "the path's start", "is": "a minimum", "energy_eV": 0.35, "lengths_Å": {"Si81–O113": 2.01, "O57–H114": 2.52, "O113–H114": 0.97, "Si81–O57": 1.67}}, {"state": "the saddle", "is": "a saddle", "energy_eV": 1.07, "lengths_Å": {"Si81–O113": 1.76, "O57–H114": 1.33, "O113–H114": 1.12, "Si81–O57": 2.09}, "angles_deg": {"H114–O113–Si81": 86, "O57–Si81–O113": 71, "O113–H114–O57": 133, "Si81–O57–H114": 68}, "imaginary_wavenumber_per_cm": 715, "stiff_vibrations_per_cm": [1359, 2069, 3476, 3495], "bonded_neighbours_Å": {"O57": "Si53 1.62, Si81 2.09", "Si81": "O78 1.61, O113 1.76, O57 2.09, F112 1.64, N85 1.70", "O113": "H115 0.98, H114 1.12, Si81 1.76", "H114": "O113 1.12"}, "bader_charges_e": {"O57": -1.53, "Si81": 3.22, "O113": -1.44, "H114": 0.66, "sum over the atoms from the gas": -0.06}, "gap_eV": {"r²SCAN+rVV10": 5.74, "HSE06-D3(BJ)": 6.63}, "dipole_e_Å": 0.12}, {"state": "the path's end", "is": "a minimum", "energy_eV": -0.08, "lengths_Å": {"Si81–O113": 1.63, "O57–H114": 0.98, "O113–H114": 1.85, "Si81–O57": 3.07}, "stiff_vibrations_per_cm": [3487, 3537, 3684], "bonded_neighbours_Å": {"O57": "H114 0.98, Si53 1.61", "Si81": "F112 1.59, O78 1.60, O113 1.63, N85 1.69", "O113": "H115 0.97, Si81 1.63", "H114": "O57 0.98"}, "bader_charges_e": {"O57": -1.51, "Si81": 3.22, "O113": -1.49, "H114": 0.69, "sum over the atoms from the gas": -0.1}, "gap_eV": {"r²SCAN+rVV10": 5.84, "HSE06-D3(BJ)": 6.76}, "dipole_e_Å": 0.13}]}, "structures": {"about": "Positions in Å of the reacting groups and the atoms that hold them, with the vacuum along +z. The minima and saddles are r²SCAN+rVV10's. The slab is periodic in its plane, so two bonded atoms may be printed a cell apart.", "the path's start": "Si53 6.29 10.04 11.34; O57 5.41 11.34 11.70; O78 3.63 13.08 12.47; Si81 4.99 12.31 12.99; N85 6.35 13.38 12.98; F112 4.84 12.49 14.62; O113 4.10 10.61 13.58; H114 3.65 10.03 12.94; H115 3.48 10.74 14.32", "the saddle": "Si53 6.26 10.01 11.30; O57 5.21 11.15 11.78; O78 3.64 13.22 12.38; Si81 4.86 12.60 13.23; N85 6.41 13.28 13.04; F112 4.53 13.30 14.67; O113 4.38 11.04 13.86; H114 4.58 10.65 12.83; H115 3.45 11.00 14.17", "the path's end": "Si53 6.26 9.82 11.26; O57 5.04 10.82 11.56; O78 3.67 13.46 12.35; Si81 4.73 13.17 13.52; N85 6.35 13.28 13.05; F112 4.35 14.22 14.66; O113 4.51 11.67 14.13; H114 4.76 10.83 12.50; H115 3.60 11.43 14.39"}, "notes_on_the_results": {"doubts": ["The path's start lies 1.04 eV above the adsorbed complex. No path up to it was converged, so a higher saddle may lie there."]}, "run_times": ["relaxations with the learned potential PET-MAD and D3(BJ) (112 atoms): 58 s on 8 vCPUs (Intel Xeon).", "search for the lowest product with the learned potential PET-MAD and D3(BJ) (115 atoms): 473 s on 16 vCPUs (AMD EPYC).", "search for the step's paths with the learned potential PET-MAD and D3(BJ) (115 atoms): 4,286 s on 16 vCPUs (AMD EPYC).", "starts for a second search with the learned potential PET-MAD and D3(BJ) (115 atoms): 462 s on 8 vCPUs (AMD EPYC).", "searches for saddles and their ends with a learned potential, and not DFT (115 atoms): 235 s on one shared H100.", "single points on a second search's paths with the learned potential PET-MAD and D3(BJ) (115 atoms): 223 s on 4 vCPUs (AMD EPYC).", "first guesses at the step's saddles with the learned potential PET-MAD and D3(BJ) (115 atoms): 670 s on 16 vCPUs (AMD EPYC).", "relaxations with a learned potential, and not DFT (115 atoms): 61 s on one shared H100.", "checks of the proposed structures with the learned potential PET-MAD and D3(BJ) (115 atoms): 30 s on 8 vCPUs (AMD EPYC).", "single points of a molecule or a capped cluster in HSE06-D3(BJ), ωB97M-V, r²SCAN+rVV10, in a triple-zeta basis, in PySCF, 5 runs (3 to 15 atoms): 12 to 86 s each on 8 vCPUs (AMD EPYC).", "CCSD(T) of a molecule or a capped cluster in a triple-zeta basis, with MP2 in a quadruple-zeta one, in PySCF, 2 runs (3 to 12 atoms): 6 to 107 s each on 8 vCPUs (AMD EPYC).", "CCSD(T) of a molecule or a capped cluster in a triple-zeta basis, with MP2 in a quadruple-zeta one, in PySCF, 3 runs (15 atoms): 209 to 236 s each on 16 vCPUs (AMD EPYC, Intel Xeon)."]}